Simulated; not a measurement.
{"film": "amorphous In₂O₃", "atoms_in_a_cell": {"In": 72, "O": 108}, "method": "Plane-wave PAW calculations in our DFT code, on periodic amorphous cells of about 72 metal atoms, which a learned potential quenched and r²SCAN relaxed. The other methods are single points there, and the nuclei are at rest. DD-PBE0 has 1/ε∞ of exact exchange, and HISS is a double range-separated hybrid. DD-RSH-CAM has Thomas and Fermi's range here, counting the d shells, which isn't fitted to ε(q) as the published method's is. In the gaps that share is 0.243 and that range 1.27 Å⁻¹, while for ε∞ DD-PBE0's share is 1.11 over r²SCAN's ε∞ of the cell. The structures are from the one k-point (¼, ¼, ¼), and the levels and masses from a 2×2×2 mesh that includes Γ. Permittivities are by perturbation theory, with the field on a shifted 2×2×2 mesh. The middle of the smooth cutoff is at 540 eV, or 510 in the hybrids and 570 in TASK, and the ageing's trials were at 330.", "film's_making": "The film is modelled by 7 cubic, periodic and stoichiometric cells of 180 atoms, with no surface and no hydrogen of their own. A learned potential cooled each from a melt, at 30 K/ps from 1,900 to 700 K, at no pressure. Most compositions were cooled more slowly, but those like this one then tend to crystallise. 5 more of this film's cells were dropped for beginning to crystallise. r²SCAN relaxed the cells to zero pressure, though a cube keeps a shear stress of about 1 GPa, and aged them: it put a vacancy (neutral, and +2) or a proton at each O, or a hydride beside each metal atom, relaxed, undid that and relaxed again, and kept any form that was over 0.04 eV lower with no O–O or metal–metal bond. A wider search can still find lower ones. A sputtered or ALD film isn't made so, and its structure may differ.", "definitions": "The gap is from the highest filled level to the lowest empty one. The former is a localised tail state, so it isn't a Tauc gap. An edge's zero is the electrostatic potential within 0.5 Å of the O nuclei, less the free atom's, as a mean. It depends on the PAW datasets, so only changes between films in one method mean anything. Those aren't band offsets, since the zero moves with O's neighbours, as a core level does. The mass is the mean of three at the conduction band's minimum, with no carriers. The ions' part is harmonic and at fixed strain, and one soft mode can raise it greatly, so a film's is its cells' median. A metal atom is bonded to each O within 2.65 Å for In, 2.4 for Ga and 2.5 for Zn. The number of atoms that a state is spread over is the inverse of the sum of their shares' squares. Bragg strength is the mean of the three largest |⟨exp(ik·r)⟩|², and crystal-like atoms are counted by Steinhardt's q₆, each for the more ordered of the cations and the anions. A cell that passed 0.35 or 25% was dropped.", "known_errors": "In one cell of InGaZnO₄, Γ alone gave gaps within 0.05 eV (1.1%) of this mesh's in r²SCAN, TASK, HSE06, PBE0, DD-RSH-CAM and G₀W₀, and finer meshes raised r²SCAN's ε∞ by 0.4%. G₀W₀'s gap there, at Γ, was 21% wider from HSE06 than from r²SCAN. Before any ageing, eight cells of InGaZnO₄ that were three times as large had mean gaps at Γ 11 ± 4% narrower in r²SCAN and 7 ± 2% in HSE06 than eight of this size (with standard errors). So the gap isn't converged in size, probably since a larger cell holds a deeper tail state. In r²SCAN those cells were 1.3 ± 0.8% denser, and their mean bonds 0.1 to 0.2% longer. For ten cells drawn at random across the films, r²SCAN in VASP (at 600 eV, with its own PAW datasets) gave gaps at Γ 1.2 to 2.7% narrower than our DFT code's, and pressures of 0.8 to 1.1 GPa, which our DFT code's stiffnesses turn into 0.8 to 1.2% more volume. With harder datasets, at 750 eV and Γ alone, one of them had −0.6 GPa.", "lab_check": "Against measured films, r²SCAN's densities of InGaZnO₄, In₂O₃ and Ga₂O₃ were 2.3% off and the peaks of six bond lengths 0.9% (root mean squares), within our bars of 5 and 2%. Ten measured gaps, of eight compositions from In:Ga:Zn 1:0:1 to Ga₂O₃, were compared with the nearest of ours. On average HSE06's were 21% too narrow, which misses our bar of 15%, r²SCAN's 56%, TASK's 25% and those of G₀W₀ on r²SCAN 6%, while HISS's were 8% too wide, DD-PBE0's 9% and DD-RSH-CAM's 34%. A measured gap is an extrapolated onset, which leaves out the tail states that set these. HSE06's changes with composition were off by 18% of the measured changes (0.14 eV), within our bar of 50%. With no bar set, for InGaZnO₄ and Ga₂O₃ the root of DD-PBE0's ε∞ was 3 to 5% under the refractive index at 620 to 980 nm, and that ε∞ with the ions' part was 1 and 10% over the static permittivity. The masses and edges weren't checked.", "cell": 3, "structure_in_r²SCAN": {"cube's_side_Å": 13.4645, "positions_Å": ["In 11.466 8.804 11.016", "In 2.587 8.946 13.314", "In 3.898 13.425 0.558", "In 11.729 12.315 2.459", "In 11.615 7.125 5.142", "In 2.174 11.595 11.587", "In 10.739 4.353 6.746", "In 9.309 9.759 3.890", "In 6.086 10.815 12.176", "In 1.676 11.213 2.575", "In 6.888 4.041 5.737", "In 9.865 4.930 10.724", "In 10.991 4.628 2.265", "In 5.927 11.128 2.572", "In 12.844 10.931 13.037", "In 8.888 13.004 3.237", "In 12.925 4.223 9.458", "In 7.752 5.117 0.330", "In 4.664 11.630 8.760", "In 0.117 12.553 5.395", "In 1.166 6.533 7.281", "In 5.343 5.280 11.504", "In 3.286 6.047 0.936", "In 8.911 10.623 0.711", "In 5.672 1.246 3.680", "In 8.128 2.457 2.423", "In 0.911 0.689 0.326", "In 1.960 12.712 7.964", "In 1.123 6.727 10.897", "In 4.394 8.778 10.406", "In 13.080 1.488 7.563", "In 0.650 9.351 5.750", "In 12.235 3.384 12.778", "In 10.112 1.438 9.766", "In 11.608 7.093 8.231", "In 2.073 3.363 12.209", "In 3.872 12.139 4.874", "In 10.419 1.025 0.413", "In 2.719 3.642 9.080", "In 7.099 0.016 0.255", "In 3.127 4.100 5.963", "In 3.879 8.811 2.947", "In 10.431 7.660 0.648", "In 9.648 11.986 11.184", "In 7.867 2.480 11.809", "In 12.517 9.197 2.820", "In 10.274 12.072 6.086", "In 8.417 1.536 6.348", "In 4.737 3.014 0.539", "In 0.042 3.883 5.322", "In 8.480 6.521 8.106", "In 3.884 9.171 6.604", "In 2.388 1.235 3.777", "In 4.787 1.125 7.187", "In 4.967 6.070 8.258", "In 6.369 7.817 0.954", "In 12.823 0.633 10.888", "In 9.094 9.815 8.139", "In 8.479 6.290 3.326", "In 7.860 7.949 11.448", "In 1.830 6.910 3.866", "In 13.413 6.532 0.322", "In 6.729 8.139 5.736", "In 5.191 4.944 3.198", "In 6.834 3.352 8.936", "In 1.319 3.860 2.121", "In 4.543 0.865 10.840", "In 6.921 11.648 5.917", "In 1.239 9.605 9.026", "In 12.275 1.808 2.808", "In 12.300 11.744 8.579", "In 7.413 13.193 9.389", "O 8.744 3.204 9.914", "O 10.153 9.432 1.840", "O 3.772 4.677 12.784", "O 10.956 5.035 8.771", "O 6.545 2.296 7.141", "O 3.440 11.488 6.781", "O 0.749 3.398 7.992", "O 7.213 0.423 2.332", "O 3.845 10.987 3.100", "O 5.644 9.953 5.605", "O 4.158 0.833 5.213", "O 12.538 0.108 3.912", "O 9.834 7.975 12.134", "O 8.412 1.669 0.242", "O 3.800 0.138 8.761", "O 8.829 4.379 2.159", "O 8.582 13.181 5.386", "O 7.702 8.345 7.626", "O 0.575 4.315 0.113", "O 0.165 10.698 4.215", "O 3.941 10.122 12.030", "O 7.379 2.239 4.513", "O 0.265 12.655 12.175", "O 3.611 2.775 7.438", "O 1.411 4.637 10.580", "O 2.969 5.427 7.829", "O 10.312 8.343 9.265", "O 10.426 11.671 3.995", "O 4.999 7.314 6.581", "O 8.016 11.084 2.695", "O 3.790 6.675 3.163", "O 11.196 12.897 10.077", "O 0.023 7.829 4.157", "O 3.334 13.151 12.012", "O 12.764 3.837 3.305", "O 1.942 8.524 7.349", "O 5.914 12.473 4.279", "O 12.807 7.386 11.742", "O 6.893 5.168 7.634", "O 8.200 8.093 4.338", "O 5.114 4.311 9.601", "O 2.043 12.494 0.969", "O 12.450 5.443 6.175", "O 12.475 8.308 0.959", "O 8.354 6.264 10.133", "O 12.034 2.162 9.332", "O 6.197 12.734 7.577", "O 1.272 5.992 2.057", "O 6.714 6.597 12.539", "O 6.014 2.993 2.260", "O 5.474 1.143 13.011", "O 4.609 9.617 8.534", "O 7.340 9.389 13.386", "O 5.902 9.036 2.626", "O 1.204 0.555 6.484", "O 12.833 10.038 9.819", "O 11.970 13.104 6.792", "O 10.504 5.954 3.780", "O 2.041 9.234 1.897", "O 6.458 9.294 10.778", "O 12.844 7.989 6.802", "O 11.149 8.984 4.399", "O 0.540 11.064 7.201", "O 10.937 10.608 12.236", "O 1.932 12.701 4.137", "O 11.998 2.695 6.175", "O 8.965 0.665 8.158", "O 5.584 11.948 0.614", "O 1.619 5.555 5.467", "O 8.640 10.523 6.001", "O 6.375 3.761 12.649", "O 11.094 1.611 11.953", "O 4.233 7.903 0.632", "O 2.674 8.798 4.803", "O 5.743 12.300 10.514", "O 0.267 13.381 9.084", "O 1.094 10.025 12.393", "O 11.868 4.601 11.216", "O 8.043 11.875 12.666", "O 8.924 3.549 6.384", "O 2.297 8.274 10.234", "O 0.946 1.795 2.248", "O 13.041 10.963 1.648", "O 1.847 3.095 4.540", "O 2.824 1.973 0.191", "O 3.464 4.165 1.990", "O 10.836 10.723 7.540", "O 8.673 0.478 11.022", "O 1.870 6.959 12.940", "O 9.945 12.501 1.216", "O 8.520 6.971 1.315", "O 2.428 11.281 9.530", "O 0.009 6.368 9.003", "O 8.544 11.303 9.541", "O 6.055 5.781 1.524", "O 4.896 6.832 10.176", "O 11.373 2.888 1.126", "O 11.453 5.780 0.639", "O 12.365 0.359 1.073", "O 3.147 2.410 10.665", "O 0.356 2.004 12.165", "O 9.104 4.187 12.502", "O 10.072 6.541 6.753", "O 9.979 1.352 2.792", "O 6.880 5.679 4.463", "O 6.389 1.616 10.105", "O 4.020 0.785 2.507", "O 4.888 3.895 4.970"], "greatest_shear_stress_from_being_held_cubic_GPa": 1.6}, "network_in_r²SCAN": {"percent_of_atoms_by_their_number_of_bonds": {"In": {"4": 4, "5": 46, "6": 50}, "O": {"3": 37, "4": 62, "5": 1}}, "bonds'_quartiles_Å": {"In–O": [2.106, 2.16, 2.233]}, "percent_of_linked_polyhedra_that_share": {"a corner": 69, "an edge": 29, "a face": 1}, "radius_of_a_cell's_widest_void_to_the_nuclei_Å": 2.5, "Bragg_strength": 0.18, "percent_of_crystal-like_atoms": 0, "mean_Bader_charges_e": {"In": 1.93, "O": -1.28}}, "edge_states_in_HSE06": {"highest_filled": {"atoms_that_it_is_spread_over": 4, "percent_on": {"In": 5, "O": 95}}, "lowest_empty": {"atoms_that_it_is_spread_over": 168, "percent_on": {"In": 47, "O": 53}}}, "warnings_on_these_values": ["permittivities: soft_polar_mode"], "values": {"gap, in eV": {"r²SCAN": 0.95, "TASK": 1.84, "HSE06": 1.92, "HISS": 2.86, "DD-PBE0": 2.54, "DD-RSH-CAM": 3.27, "G₀W₀ on r²SCAN": 2.03}, "valence edge against a reference at the O atoms, in eV": {"r²SCAN": -10.42, "TASK": -10.96, "HSE06": -11.15, "HISS": -12.22, "DD-PBE0": -11.51, "DD-RSH-CAM": -12.28}, "conduction edge against a reference at the O atoms, in eV": {"r²SCAN": -9.47, "TASK": -9.12, "HSE06": -9.24, "HISS": -9.36, "DD-PBE0": -8.98, "DD-RSH-CAM": -9.01}, "electron's effective mass, in m₀": {"r²SCAN": 0.189, "TASK": 0.238, "HSE06": 0.212}, "optical permittivity ε∞": {"r²SCAN": 4.54, "DD-PBE0": 4.14}, "ions' part of the static permittivity": {"r²SCAN": 10.6}, "density, in g/cm³": {"r²SCAN": 6.8}, "mean In–O bond, in Å": {"r²SCAN": 2.176}, "mean number of bonds of In": {"r²SCAN": 5.46}, "mean number of bonds of O": {"r²SCAN": 3.64}}, "ageing_in_r²SCAN": {"trials": 463, "of_which_lowered_the_cell": 2, "lower_forms_taken": 2, "each_cell's_fall_in_energy_eV": [0.49], "like_trials_afterwards_at_random_sites": 24, "falls_of_over_0.04_eV_in_those": []}, "note_on_the_runs": "A run of the ageing, or of its test, holds dozens to hundreds of relaxations, of which only the longest gives the steps and atoms below. A figure in a warning there is one run's.", "run_times": ["anneals by molecular dynamics, and relaxations with a learned potential, and not DFT, 3 runs (180 atoms): 175 to 1,115 s each on one shared H100.", "r²SCAN relaxation of the atoms and the volume, in our DFT code, 2 runs (180 atoms): 10 s each on one H200.", "r²SCAN relaxations that age the cell, in our DFT code, 2 runs (179 to 181 atoms): 407 to 1,209 s each on one H200.", "permittivities by perturbation theory, in r²SCAN and then DD-PBE0, in our DFT code (180 atoms): 199 s on one H200.", "single points in r²SCAN, TASK, HSE06, HISS, DD-PBE0, DD-RSH-CAM, with the search for lower states, in our DFT code (180 atoms): 243 s on one H200.", "G₀W₀ on r²SCAN, in our DFT code (180 atoms): 43 s on one H200.", "effective masses by perturbation theory, in r²SCAN, TASK and HSE06, in our DFT code (180 atoms): 24 s on one H200.", "r²SCAN relaxations that test the cell's ageing, in our DFT code (179 atoms): 91 s on one H200."]}